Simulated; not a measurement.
{"formula": "YCuO3", "space_group": "Pbcm", "property": "phonon spectrum", "method": {"name": "harmonic phonons by finite displacements in r²SCAN", "program": "The DFT code for the forces and phonopy 4.13 for the interpolation, with our own scripts for the force constants and sums", "known_error": "In our tests of r²SCAN on insulators without moments, the highest optical frequency at Γ, without any longitudinal shift, was typically 1.3% from the measured one (91 crystals) and the entropy at 298 K 1.2% (62), with nine in ten within about 6 and 4%, but one soft polar mode was 30% too low."}, "notes": ["The force constants are from frozen waves at 8 distinct wavevectors, on a superlattice that is at least 7 Å across.", "The LO–TO splitting is from Born charges and ε∞ found by perturbation theory with r²SCAN.", "On a superlattice under 10 Å across the displacements may be off by 5% or more, since it has few of the long waves on which they rest.", "The sums over the modes are given whether or not the crystal survives to each temperature, and leave out anharmonicity and thermal expansion.", "An instability between the calculated wavevectors could be missed, as could a weak one to a uniform strain.", "The Debye temperature is that of a Debye spectrum with the same mean frequency, and can lie far from the usual one, which rests on the sound waves.", "The dispersion's lines are in the reciprocal axes of the conventional cell, and run from Γ up to the wave that doubles the primitive cell. A point with * is interpolated, which is least sure for the lowest branches, and can make a real mode imaginary. At ζ = 0 the longitudinal modes have their shift for that direction. On a superlattice under 10 Å across, a low mode with * can be off by half or more, as one was in our test of HfVGe.", "Wavevectors q are in the reciprocal axes of the conventional cell.", "The remaining notes are on the crystal's structure and ground state.", "In our tests on oxides and fluorides of Cu or Ag that is beyond divalent, the gap in r²SCAN was typically 45 to 65% narrower than HSE06's, which may itself be too wide."], "caution": "The crystal's structure or ground state is in some doubt; see the notes after the results.", "values": {"has_imaginary_modes": false, "highest_frequency_cm-1": 711, "optical_frequencies_at_gamma_cm-1": [83, 89, 97, 112, 142, 142, 151, 162, 165, 174, 178, 183, 187, 189, 205, 213, 214, 228, 231, 233, 249, 260, 266, 289, 290, 326, 350, 360, 366, 379, 386, 390, 398, 419, 425, 431, 436, 445, 457, 477, 485, 496, 504, 519, 531, 548, 558, 600, 613, 632, 640, 652, 653, 673, 695, 698, 711], "frequencies_at_zone_boundary_cm-1": {"q = (0, 1/2, 0)": [47, 47, 51, 51, 85, 85, 129, 129, 134, 134, 168, 168, 175, 175, 189, 189, 199, 199, 228, 228, 229, 229, 250, 250, 265, 265, 288, 288, 347, 347, 365, 365, 379, 379, 392, 392, 431, 431, 438, 438, 455, 455, 480, 480, 500, 500, 531, 531, 553, 553, 607, 607, 636, 636, 654, 654, 696, 696, 709, 709], "q = (1/2, 0, 0)": [82, 109, 115, 120, 139, 144, 147, 151, 156, 160, 165, 168, 171, 178, 191, 197, 205, 212, 213, 222, 224, 242, 244, 246, 258, 262, 262, 273, 338, 339, 366, 366, 367, 374, 414, 427, 428, 428, 431, 433, 455, 463, 478, 496, 497, 525, 530, 532, 545, 563, 597, 614, 638, 644, 644, 648, 657, 676, 693, 709], "q = (0, 0, 1/2)": [94, 94, 103, 103, 126, 126, 131, 131, 160, 160, 161, 161, 178, 178, 185, 185, 229, 229, 235, 235, 248, 248, 260, 260, 305, 305, 308, 308, 308, 308, 338, 338, 393, 393, 397, 397, 429, 429, 437, 437, 463, 463, 465, 465, 473, 473, 476, 476, 604, 604, 614, 614, 628, 628, 641, 641, 683, 683, 695, 695], "q = (0, 1/2, 1/2)": [102, 102, 102, 102, 126, 126, 126, 126, 160, 160, 160, 160, 182, 182, 182, 182, 232, 232, 232, 232, 255, 255, 255, 255, 305, 305, 305, 305, 323, 323, 323, 323, 395, 395, 395, 395, 434, 434, 434, 434, 463, 463, 463, 463, 475, 475, 475, 475, 608, 608, 608, 608, 637, 637, 637, 637, 689, 689, 689, 689], "q = (1/2, 1/2, 0)": [104, 104, 115, 115, 125, 125, 159, 159, 163, 163, 171, 171, 172, 172, 189, 189, 212, 212, 218, 218, 240, 240, 245, 245, 250, 250, 265, 265, 351, 351, 359, 359, 367, 367, 422, 422, 429, 429, 431, 431, 466, 466, 473, 473, 519, 519, 531, 531, 553, 553, 606, 606, 642, 642, 648, 648, 662, 662, 704, 704], "q = (1/2, 0, 1/2)": [110, 110, 117, 117, 126, 126, 148, 148, 171, 171, 181, 181, 190, 190, 200, 200, 207, 207, 207, 207, 249, 249, 254, 254, 273, 273, 301, 301, 335, 335, 339, 339, 404, 404, 410, 410, 428, 428, 439, 439, 479, 479, 482, 482, 487, 487, 500, 500, 597, 597, 602, 602, 626, 626, 637, 637, 664, 664, 673, 673], "q = (1/2, 1/2, 1/2)": [117, 117, 117, 117, 133, 133, 133, 133, 176, 176, 176, 176, 197, 197, 197, 197, 206, 206, 206, 206, 253, 253, 253, 253, 285, 285, 285, 285, 339, 339, 339, 339, 407, 407, 407, 407, 433, 433, 433, 433, 480, 480, 480, 480, 494, 494, 494, 494, 600, 600, 600, 600, 631, 631, 631, 631, 669, 669, 669, 669]}, "dispersion_cm-1": {"(ζ, 0, 0)": {"ζ = 0": [0, 0, 0, 83, 89, 97, 112, 142, 143, 151, 162, 165, 178, 183, 187, 189, 196, 205, 213, 214, 228, 231, 233, 249, 260, 267, 289, 290, 326, 360, 366, 379, 386, 390, 398, 419, 425, 431, 436, 445, 448, 457, 477, 485, 504, 508, 519, 535, 548, 558, 601, 613, 632, 640, 652, 653, 673, 698, 711, 711], "ζ = 1/4*": [65, 79, 85, 111, 112, 118, 119, 153, 155, 164, 168, 169, 177, 185, 194, 202, 204, 208, 210, 215, 221, 230, 235, 243, 248, 263, 276, 277, 337, 351, 363, 370, 382, 386, 401, 424, 427, 428, 437, 440, 451, 466, 480, 484, 501, 523, 527, 529, 545, 561, 597, 616, 636, 641, 648, 651, 663, 685, 701, 711], "ζ = 1/2": [82, 109, 115, 120, 139, 144, 147, 151, 156, 160, 165, 168, 171, 178, 191, 197, 205, 212, 213, 222, 224, 242, 244, 246, 258, 262, 262, 273, 338, 339, 366, 366, 367, 374, 414, 427, 428, 428, 431, 433, 455, 463, 478, 496, 497, 525, 530, 532, 545, 563, 597, 614, 638, 644, 644, 648, 657, 676, 693, 709]}, "(0, ζ, 0)": {"ζ = 0": [0, 0, 0, 83, 89, 97, 112, 142, 142, 151, 162, 165, 174, 178, 183, 189, 189, 205, 213, 228, 231, 233, 249, 258, 260, 266, 289, 290, 344, 350, 360, 366, 379, 386, 390, 398, 419, 431, 436, 445, 452, 457, 477, 485, 496, 504, 529, 531, 548, 558, 601, 613, 632, 640, 652, 655, 695, 698, 707, 711], "ζ = 1/4*": [24, 26, 43, 68, 75, 111, 120, 122, 142, 144, 163, 171, 172, 177, 186, 189, 193, 203, 217, 228, 231, 238, 242, 258, 262, 266, 288, 290, 345, 349, 361, 366, 379, 385, 388, 396, 425, 431, 435, 443, 453, 457, 477, 483, 497, 503, 530, 531, 549, 557, 602, 611, 633, 639, 653, 654, 695, 698, 708, 710], "ζ = 1/2": [47, 47, 51, 51, 85, 85, 129, 129, 134, 134, 168, 168, 175, 175, 189, 189, 199, 199, 228, 228, 229, 229, 250, 250, 265, 265, 288, 288, 347, 347, 365, 365, 379, 379, 392, 392, 431, 431, 438, 438, 455, 455, 480, 480, 500, 500, 531, 531, 553, 553, 607, 607, 636, 636, 654, 654, 696, 696, 709, 709]}, "(0, 0, ζ)": {"ζ = 0": [0, 0, 0, 83, 89, 97, 112, 142, 142, 151, 162, 165, 174, 178, 183, 187, 199, 205, 213, 214, 228, 231, 233, 249, 266, 285, 290, 295, 326, 350, 360, 366, 379, 386, 390, 398, 423, 425, 431, 436, 445, 457, 477, 485, 496, 504, 519, 531, 552, 558, 601, 632, 640, 652, 653, 673, 695, 695, 698, 711], "ζ = 1/4*": [49, 53, 103, 111, 115, 117, 124, 139, 142, 159, 161, 169, 169, 181, 184, 184, 198, 211, 217, 224, 231, 239, 245, 264, 274, 290, 297, 312, 320, 333, 344, 367, 382, 390, 390, 396, 418, 436, 439, 444, 452, 455, 461, 477, 480, 489, 500, 502, 571, 579, 604, 621, 648, 650, 659, 674, 675, 679, 696, 700], "ζ = 1/2": [94, 94, 103, 103, 126, 126, 131, 131, 160, 160, 161, 161, 178, 178, 185, 185, 229, 229, 235, 235, 248, 248, 260, 260, 305, 305, 308, 308, 308, 308, 338, 338, 393, 393, 397, 397, 429, 429, 437, 437, 463, 463, 465, 465, 473, 473, 476, 476, 604, 604, 614, 614, 628, 628, 641, 641, 683, 683, 695, 695]}}, "density_of_states": {"bin_width_cm-1": 40, "percent_of_modes": [0, 1, 5, 9, 11, 10, 7, 4, 5, 5, 7, 9, 5, 2, 3, 5, 7, 4]}, "mean_frequency_cm-1": 359, "mean_frequency_by_element_cm-1": {"Y": 177, "Cu": 287, "O": 444}, "debye_temperature_of_the_mean_frequency_K": 688, "widest_gap_cm-1": 10, "branch_groups": [{"branches": 48, "range_cm-1": [0, 535], "kinetic_energy_percent": {"O": 54, "Y": 25, "Cu": 21}}, {"branches": 12, "range_cm-1": [545, 711], "kinetic_energy_percent": {"O": 85, "Cu": 14}}], "zero_point_energy_meV_per_atom": 66.7, "vibrational_free_energy_meV_per_atom": {"50 K": 67, "100 K": 65, "200 K": 57, "298 K": 42, "600 K": -42, "1000 K": -208}, "vibrational_entropy_J_per_K_mol_atoms": {"50 K": 0.8, "100 K": 4.0, "200 K": 11.7, "298 K": 18.6, "600 K": 33.5, "1000 K": 45.7}, "isochoric_heat_capacity_J_per_K_mol_atoms": {"50 K": 2.3, "100 K": 7.4, "200 K": 15.0, "298 K": 19.1, "600 K": 23.1, "1000 K": 24.3}, "isochoric_specific_heat_at_298_K_J_per_g_K": 0.476, "mean_on_site_force_constant_N_per_m": {"Y": 187, "Cu": 426, "O": 209}, "rms_displacement_along_one_axis_at_298_K_Å": {"Y": 0.065, "Cu": 0.064, "O": 0.077}, "rms_displacement_along_one_axis_at_0_K_Å": {"Y": 0.035, "Cu": 0.036, "O": 0.054}, "rms_displacement_by_axis_at_298_K_Å": {"Y": {"a": 0.064, "b": 0.07, "c": 0.062}, "Cu": {"a": 0.074, "b": 0.061, "c": 0.056}, "O": {"a": 0.082, "b": 0.078, "c": 0.07}}}, "structure": {"cell": {"a": 3.749, "b": 12.207, "c": 5.274}, "sites": [["Y", "4d", 0.2442, 0.0823, 0.25], ["Cu", "4d", 0.4153, 0.8266, 0.25], ["O", "4c", 0.3449, 0.25, 0], ["O", "8e", 0.2454, 0.5814, 0.5114]], "relaxed_in": "r²SCAN", "starting_structure": "a calculated one from the Alexandria database"}, "ground_state": {"method": "r²SCAN", "program": "dft", "energy_above_hull_meV_per_atom": 8, "magnetic_order": "none"}, "notes_on_the_results": {"notes": ["The optical frequencies at Γ are without the shift of the longitudinal modes, which takes none above the highest.", "The zone's boundary is listed only where a wave doubles the cell. The softest mode there has 45% of its kinetic energy on Y, 30% on Cu and 24% on O, and moves the atoms mostly along c.", "The remaining notes are on the crystal's structure and ground state.", "Only estimates put some other structures of this formula higher, so one may still be lower. They rest partly on a stored DFT result in the DFT code's r²SCAN+rVV10, shifted by a fit to the scale of the DFT code's r²SCAN, and partly on structures that a learned potential relaxed, and DFT didn't."]}, "run_times": {"this_property": ["r²SCAN single point (20 atoms, 96 k-points): 24 s on 4 vCPUs (AMD EPYC).", "r²SCAN single point, 77 runs: from 14 s (20 atoms, 96 k-points) to 39 s (40 atoms, 48 k-points) on 16 vCPUs (AMD EPYC), summing to 36 min.", "r²SCAN DFPT permittivity and Born charges with their ground state (20 atoms, 72 k-points, further k-points of its own for the field's response): 24 s on 16 vCPUs (AMD EPYC).", "phonopy, phonon spectrum and thermal properties from given force constants (20 atoms): 5 s on 4 vCPUs (AMD EPYC).", "phonopy, phonon density of states from given force constants (20 atoms): 3 s on 4 vCPUs (AMD EPYC).", "phonopy, phonon dispersion from given force constants (20 atoms): 2 s on 4 vCPUs (AMD EPYC).", "Together these used 9.7 vCPU-hours."]}}